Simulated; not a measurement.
{"formula": "BaPd5Ge2", "space_group": "Immm", "property": "plasma frequency and Fermi velocity", "method": {"name": "r²SCAN", "program": "The DFT code and BoltzTraP2 26.3.1", "known_error": "In our tests on 28 metals, its plasma frequencies missed the measured ones by 13% in the median and were mostly too high, most of all in the magnets Fe and FeSn, at 1.7 and 2.6 times the measured."}, "notes": ["BoltzTraP2 interpolated the bands from 1976 irreducible k-points. The sums over the Fermi surface are at 300 K, without spin–orbit coupling. The plasma frequency is Drude's, unscreened. All electrons are taken to have one mean free path λ, which isn't calculated. Correlations that make electrons heavier are left out."], "caution": "The crystal's structure or ground state is in some doubt; see the notes after the results.", "values": {"plasma_frequency_eV": 3.88, "rms_fermi_velocity_1e5_m_per_s": 4.8, "resistivity_times_mean_free_path_1e-16_ohm_m2": 16.7, "lowest_plasma_frequency_eV": 3.31, "highest_plasma_frequency_eV": 4.69, "resistivity_times_mean_free_path_along_best_axis_1e-16_ohm_m2": 12.3, "resistivity_times_mean_free_path_along_worst_axis_1e-16_ohm_m2": 22.5}, "structure": {"cell": {"a": 4.041, "b": 7.21, "c": 10.24}, "sites": [["Ba", "2a", 0, 0, 0], ["Pd", "2d", 0.5, 0, 0.5], ["Pd", "8l", 0, 0.1907, 0.344], ["Ge", "4j", 0.5, 0, 0.2628]], "relaxed_in": "r²SCAN", "starting_structure": "a calculated one from the Alexandria database"}, "ground_state": {"method": "r²SCAN", "program": "dft", "energy_above_hull_meV_per_atom": 21, "magnetic_order": "none"}, "notes_on_the_results": {"notes": ["The plasma frequency is 4.69 eV along b, 3.48 along c and 3.31 along a, with a root mean square of 3.88. On their own k-mesh, these sums have 0.47 states per eV and atom at the Fermi level.", "The resistivity times λ is 12.3 × 10⁻¹⁶ Ω m² along b, 18.6 along c and 22.5 along a, with a harmonic mean of 16.7.", "The remaining notes are on the crystal's structure and ground state.", "Another structure of this formula, one built by analogy with a form of BaAu₅Ge₂, in space group Pnma, lies 20 meV per atom below the crystal."]}, "run_times": {"this_property": ["r²SCAN single point with band energies (8 atoms, 288 k-points, bands at 98 k-points): 31 s on 4 vCPUs (AMD EPYC).", "r²SCAN single point with band energies, 7 runs (8 atoms, 288 k-points): from 15 s (bands at 320 k-points) to 26 s (bands at 988 k-points) on 16 vCPUs (AMD EPYC), summing to 2.1 min.", "BoltzTraP2, band interpolation and Boltzmann transport, 4 runs (8 atoms, 4 bands): from 5 s (98 irreducible k-points) to 27 s (1,976 irreducible k-points) on 4 vCPUs (AMD EPYC), summing to 45 s.", "Together these used 39 vCPU-minutes."]}}